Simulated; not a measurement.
{"material": "amorphous In₀.₇Ti₀.₃O₁.₆₅ on 4H-SiC", "family": "amorphous insulators on GaN and silicon carbide", "design": {"channel": "4H-SiC", "host": "In", "guest": "Ti", "share": 0.3, "nitrogen": 0}, "what": "one cell of amorphous In₀.₇Ti₀.₃O₁.₆₅", "formula": "In30Ti13O71", "method": "Quenched from the melt with the learned potential PET-MAD, which also gave the vibrations, and relaxed with its cell in r²SCAN (our DFT code). The gap with vibrations is from one snapshot, so its difference from the gap at rest is noisy. A gap is at Γ. It passes over one filled level for every 20 anions, and up to as many empty ones that are spread over fewer than ten atoms. The optical permittivity is from r²SCAN in VASP.", "check_against_measurements": {"summary": "Barriers for holes were compared with 18 photoemission values from three groups, mostly of simple oxides on GaN. A change of insulator within one group's values was 0.63 eV off, against 1.03 eV for predicting no change, but among the metal oxides alone it was hardly better than predicting no change. Barriers for electrons failed the same check (1.6 eV off, no better than no change), and oxynitrides, the interface's own dipole and the other properties are unchecked.", "properties": {"barrier for holes": {"bar": "missed, with an error in a change of 0.63 eV, where 0.5 was allowed and predicting no change gives 1.03", "least_change_taken_as_resolved": "0.65 eV"}}, "failed": {"barrier for electrons": "an error in a change of 1.63 eV, against a bar of 0.50 and 1.60 for predicting no change"}}, "known_limit": "Against 12 measured cases on GaN and SiC, ten of this method's conduction edges were within about 0.8 eV, as often high as low. MgO's was about 3 eV too low, and that of an oxide of Al and Ti 1.5 eV too high. So a change in the barrier for electrons between insulators was no better than predicting none.", "caveats": ["By our own rule, a cell is partly crystallised if its cations' strongest Bragg peak is over half a perfect crystal's. Glassy ones have 0.15 to 0.4 of it, and some lie between.", "The hybrid's gaps of these glasses can miss those of real films by about 2 eV either way. Silica's is 9.9 eV against a measured 8.9 (Afanas'ev and Stesmans, 2000), and MgO's barriers on GaN are 2.3 eV for holes and 0.1 for electrons, against a measured 1.2 and 2.8 (Supardan and colleagues, 2019)."], "quench_ps": 14.4, "partly_crystallised": false, "density_g_cm3": 5.529, "optical_permittivity_zz": 4.356, "gap_ev": {"r2scan": 2.371, "hse06": 3.35, "dielectric_dependent_pbe0": 3.897, "dielectric_dependent_pbe0_with_vibrations": 3.635}, "cations": {"In": {"anions_around": 5.367, "median_bond_angstrom": 2.148}, "Ti": {"anions_around": 5.615, "median_bond_angstrom": 1.948}}, "largest_force_left_ev_angstrom": 0.031, "structure_from_learned_potential": {"lattice_angstrom": [[11.629, 0.0, 0.0], [0.0, 11.629, 0.0], [0.0, 0.0, 11.629]], "sites_fractional": [["In", 0.3249, 0.0068, 0.3851], ["O", 0.3406, 0.85, 0.8996], ["O", 0.692, 0.4909, 0.8094], ["O", 0.6952, 0.0623, 0.7335], ["O", 0.6295, 0.6784, 0.6727], ["O", 0.0786, 0.1853, 0.1127], ["In", 0.0127, 0.5278, 0.6175], ["In", 0.5759, 0.7787, 0.0712], ["O", 0.473, 0.1139, 0.4107], ["Ti", 0.8402, 0.8705, 0.41], ["O", 0.2101, 0.1221, 0.3078], ["O", 0.6715, 0.5498, 0.404], ["Ti", 0.4464, 0.2681, 0.3676], ["Ti", 0.6007, 0.145, 0.8266], ["O", 0.3205, 0.5758, 0.9625], ["O", 0.9439, 0.213, 0.9143], ["O", 0.3318, 0.7181, 0.4494], ["Ti", 0.3304, 0.9067, 0.0891], ["O", 0.1344, 0.4515, 0.4967], ["O", 0.9551, 0.9902, 0.1287], ["In", 0.8974, 0.1296, 0.5107], ["In", 0.322, 0.2068, 0.8507], ["O", 0.4795, 0.0555, 0.8554], ["O", 0.5732, 0.691, 0.9113], ["In", 0.757, 0.507, 0.1293], ["In", 0.0564, 0.3672, 0.0598], ["O", 0.756, 0.243, 0.4367], ["O", 0.8484, 0.4722, 0.5413], ["O", 0.9485, 0.0089, 0.6579], ["O", 0.1126, 0.5668, 0.7651], ["O", 0.4214, 0.225, 0.2152], ["O", 0.7484, 0.0012, 0.4793], ["O", 0.2732, 0.3402, 0.7242], ["O", 0.9702, 0.9445, 0.3887], ["In", 0.1995, 0.2995, 0.5664], ["In", 0.6876, 0.9091, 0.6385], ["O", 0.4634, 0.5403, 0.5329], ["O", 0.9215, 0.431, 0.766], ["O", 0.6794, 0.6578, 0.1695], ["In", 0.1332, 0.0306, 0.6414], ["In", 0.7866, 0.2899, 0.9854], ["O", 0.5129, 0.9072, 0.6213], ["Ti", 0.7957, 0.231, 0.2742], ["O", 0.4356, 0.4979, 0.7899], ["O", 0.6749, 0.1119, 0.2399], ["O", 0.2822, 0.8931, 0.2425], ["In", 0.1504, 0.8616, 0.8926], ["In", 0.5375, 0.4033, 0.9034], ["O", 0.24, 0.9409, 0.5248], ["O", 0.3692, 0.2944, 0.5098], ["In", 0.4963, 0.1254, 0.0757], ["In", 0.4635, 0.3911, 0.6417], ["In", 0.209, 0.4879, 0.338], ["Ti", 0.834, 0.8356, 0.9246], ["O", 0.8604, 0.242, 0.6459], ["In", 0.2526, 0.2231, 0.1511], ["O", 0.2786, 0.0799, 0.7338], ["O", 0.5038, 0.6559, 0.3115], ["In", 0.3914, 0.9394, 0.7467], ["In", 0.7659, 0.643, 0.5522], ["In", 0.7694, 0.0242, 0.1069], ["O", 0.4346, 0.2672, 0.9783], ["In", 0.4063, 0.6766, 0.846], ["O", 0.9853, 0.7827, 0.8768], ["O", 0.3114, 0.0637, 0.0643], ["O", 0.5717, 0.3585, 0.3826], ["O", 0.8903, 0.4348, 0.0314], ["O", 0.084, 0.1719, 0.5459], ["O", 0.187, 0.8178, 0.0581], ["O", 0.9307, 0.1741, 0.3377], ["O", 0.0496, 0.6969, 0.5595], ["O", 0.169, 0.3832, 0.2009], ["O", 0.7288, 0.2705, 0.8191], ["O", 0.7233, 0.8715, 0.2884], ["O", 0.0908, 0.5412, 0.0035], ["O", 0.8087, 0.6621, 0.944], ["In", 0.2272, 0.4639, 0.8552], ["O", 0.1085, 0.0329, 0.9108], ["Ti", 0.7892, 0.3733, 0.7072], ["Ti", 0.681, 0.7084, 0.3254], ["Ti", 0.0032, 0.0895, 0.0024], ["O", 0.3787, 0.4308, 0.3298], ["O", 0.6348, 0.7694, 0.4682], ["O", 0.2019, 0.3138, 0.9563], ["Ti", 0.726, 0.3945, 0.4554], ["O", 0.7309, 0.8639, 0.0444], ["O", 0.6477, 0.3969, 0.0414], ["O", 0.8327, 0.7058, 0.3768], ["O", 0.7841, 0.3895, 0.2716], ["O", 0.5084, 0.2668, 0.7655], ["O", 0.6533, 0.387, 0.598], ["O", 0.7536, 0.8302, 0.7963], ["In", 0.4845, 0.7316, 0.5597], ["In", 0.9597, 0.5768, 0.8803], ["O", 0.4051, 0.7497, 0.1282], ["O", 0.8314, 0.8198, 0.5684], ["Ti", 0.5022, 0.5159, 0.3862], ["O", 0.658, 0.1343, 0.9853], ["In", 0.9629, 0.8011, 0.688], ["O", 0.8711, 0.9983, 0.9251], ["In", 0.8676, 0.117, 0.7795], ["In", 0.0489, 0.0602, 0.2659], ["Ti", 0.6997, 0.6457, 0.8146], ["In", 0.2112, 0.7653, 0.5712], ["O", 0.8662, 0.6423, 0.7128], ["O", 0.4979, 0.9451, 0.1005], ["O", 0.8439, 0.1968, 0.1253], ["O", 0.4641, 0.8828, 0.3569], ["In", 0.2169, 0.644, 0.0864], ["O", 0.237, 0.6448, 0.2608], ["O", 0.3556, 0.7466, 0.6887], ["Ti", 0.3714, 0.7593, 0.2967], ["In", 0.6045, 0.9971, 0.3636], ["O", 0.135, 0.8613, 0.7141]]}, "structure_after_r2scan": {"lattice_angstrom": [[11.522, -0.157, -0.108], [-0.157, 11.446, 0.006], [-0.108, 0.006, 11.85]], "sites_fractional": [["In", 0.3206, 0.0027, 0.3902], ["O", 0.3408, 0.835, 0.8786], ["O", 0.6844, 0.4924, 0.8109], ["O", 0.707, 0.0727, 0.7436], ["O", 0.6261, 0.679, 0.6611], ["O", 0.0775, 0.1753, 0.1282], ["In", 0.0178, 0.5227, 0.6155], ["In", 0.5614, 0.7862, 0.0526], ["O", 0.4696, 0.1138, 0.4147], ["Ti", 0.84, 0.8728, 0.4096], ["O", 0.2125, 0.1236, 0.3157], ["O", 0.6721, 0.5525, 0.3871], ["Ti", 0.4414, 0.268, 0.3771], ["Ti", 0.598, 0.1439, 0.8348], ["O", 0.331, 0.565, 0.9545], ["O", 0.953, 0.2201, 0.94], ["O", 0.3117, 0.7037, 0.4373], ["Ti", 0.3234, 0.9102, 0.0988], ["O", 0.1456, 0.4519, 0.5075], ["O", 0.9506, 0.9803, 0.1329], ["In", 0.9002, 0.1387, 0.5218], ["In", 0.2782, 0.1731, 0.8888], ["O", 0.5013, 0.026, 0.8414], ["O", 0.5713, 0.6929, 0.8981], ["In", 0.7459, 0.5461, 0.0642], ["In", 0.0467, 0.3635, 0.067], ["O", 0.7572, 0.2457, 0.4466], ["O", 0.8687, 0.4918, 0.5062], ["O", 0.9483, 0.0158, 0.6658], ["O", 0.1231, 0.5694, 0.7609], ["O", 0.423, 0.2339, 0.219], ["O", 0.7527, 0.0059, 0.4811], ["O", 0.2231, 0.3048, 0.76], ["O", 0.978, 0.9368, 0.3938], ["In", 0.2107, 0.3028, 0.5869], ["In", 0.6987, 0.9267, 0.6431], ["O", 0.4731, 0.5496, 0.5216], ["O", 0.9233, 0.4403, 0.7608], ["O", 0.666, 0.67, 0.1567], ["In", 0.1356, 0.0311, 0.6392], ["In", 0.775, 0.2846, 0.0113], ["O", 0.5244, 0.9144, 0.6074], ["Ti", 0.7891, 0.2244, 0.2858], ["O", 0.4251, 0.4863, 0.7716], ["O", 0.6558, 0.1154, 0.2457], ["O", 0.2786, 0.8928, 0.245], ["In", 0.1586, 0.8689, 0.8833], ["In", 0.526, 0.3963, 0.8925], ["O", 0.2469, 0.9377, 0.5328], ["O", 0.378, 0.2976, 0.5271], ["In", 0.502, 0.1332, 0.0912], ["In", 0.4984, 0.3993, 0.6308], ["In", 0.2009, 0.4914, 0.3454], ["Ti", 0.8362, 0.8439, 0.923], ["O", 0.863, 0.2514, 0.6532], ["In", 0.2497, 0.2326, 0.166], ["O", 0.2779, 0.065, 0.7459], ["O", 0.496, 0.6561, 0.304], ["In", 0.3962, 0.9322, 0.7295], ["In", 0.7646, 0.6416, 0.5453], ["In", 0.7628, 0.0095, 0.1347], ["O", 0.4471, 0.2371, 0.9502], ["In", 0.4019, 0.6663, 0.8249], ["O", 0.9885, 0.7837, 0.8738], ["O", 0.3106, 0.0701, 0.0649], ["O", 0.5697, 0.3577, 0.395], ["O", 0.8821, 0.4345, 0.044], ["O", 0.09, 0.1744, 0.5461], ["O", 0.1884, 0.8197, 0.0487], ["O", 0.9256, 0.165, 0.3485], ["O", 0.0405, 0.6957, 0.5606], ["O", 0.1502, 0.3832, 0.2147], ["O", 0.7472, 0.2723, 0.839], ["O", 0.7261, 0.8882, 0.2815], ["O", 0.0945, 0.533, 0.9926], ["O", 0.8119, 0.6602, 0.9401], ["In", 0.2191, 0.4507, 0.8623], ["O", 0.1219, 0.0449, 0.9217], ["Ti", 0.783, 0.3738, 0.7222], ["Ti", 0.6855, 0.7039, 0.3123], ["Ti", 0.0045, 0.0848, 0.0139], ["O", 0.3693, 0.4247, 0.3375], ["O", 0.6431, 0.7703, 0.4498], ["O", 0.2107, 0.311, 0.9926], ["Ti", 0.746, 0.4026, 0.4396], ["O", 0.7264, 0.8674, 0.0322], ["O", 0.6339, 0.4054, 0.0347], ["O", 0.8368, 0.7128, 0.362], ["O", 0.7824, 0.3804, 0.2816], ["O", 0.5385, 0.2709, 0.7513], ["O", 0.6798, 0.4158, 0.5965], ["O", 0.7563, 0.8333, 0.7945], ["In", 0.4852, 0.7457, 0.5348], ["In", 0.9689, 0.5866, 0.87], ["O", 0.3943, 0.7499, 0.1236], ["O", 0.8286, 0.8204, 0.5656], ["Ti", 0.5007, 0.5149, 0.3797], ["O", 0.6577, 0.131, 0.9961], ["In", 0.9584, 0.8043, 0.6872], ["O", 0.8857, 0.9985, 0.919], ["In", 0.8776, 0.1328, 0.7902], ["In", 0.045, 0.0599, 0.2736], ["Ti", 0.6965, 0.6512, 0.7975], ["In", 0.207, 0.7583, 0.5701], ["O", 0.8536, 0.6452, 0.714], ["O", 0.4935, 0.9473, 0.1065], ["O", 0.8415, 0.1857, 0.1416], ["O", 0.4549, 0.8746, 0.374], ["In", 0.2284, 0.6418, 0.0722], ["O", 0.2337, 0.6371, 0.2459], ["O", 0.3626, 0.7446, 0.6678], ["Ti", 0.3609, 0.7482, 0.2934], ["In", 0.6001, 0.9933, 0.3744], ["O", 0.1325, 0.8596, 0.7093]]}, "run_times": ["r²SCAN and HSE06 on the channel's crystal in our DFT code (8 atoms): 8 s on 16 vCPUs (Intel Xeon).", "melt, quench and vibrations of the glass with PET-MAD, 6 runs (114 atoms): 1,608 to 2,922 s each on 4 vCPUs (AMD EPYC, Intel Xeon).", "r²SCAN relaxation of the glass in our DFT code, 6 runs (114 atoms): 262 to 987 s each on 16 vCPUs (AMD EPYC, Intel Xeon).", "levels of the glass in our DFT code, once with HSE06 and twice with dielectric-dependent PBE0, 6 runs (114 atoms): 445 to 1,328 s each on 16 vCPUs (AMD EPYC, Intel Xeon).", "melt and quench of the insulator on the channel with PET-MAD, 10 runs (286 atoms): 1,519 to 1,803 s each on 16 vCPUs (AMD EPYC).", "r²SCAN relaxation of the stack in our DFT code, 10 runs (382 atoms): 221 to 742 s each on 16 vCPUs (AMD EPYC, Intel Xeon)."]}